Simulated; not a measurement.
{"series": "Al(CH3CH(CH2)CH3)(EtCp)* → Al(CH3CH(CH2)CH3)* + (EtCp)* (CH3CH(CH2)CH3 is isobutyl, C4H9) (EtCp is ethylcyclopentadienyl, C7H9), on the clean faces of conductors", "what_changes": "the face", "about": "These values are gathered from the members' own records, and the series may have further members that aren't given here. A pair of members is compared in the methods that have both. The methods disagree on it if two put it in opposite orders, each by more than any stated margin, and it's otherwise too close to tell if one is within that margin. Signs are counted likewise. A percentage is null where the mean size is within the margin. Agreement between methods doesn't show that they're right.", "quantities": [{"quantity": "the reaction's energy, in eV", "methods_and_checks": ["Plane-wave PAW DFT. rev-vdW-DF2 made the structures and vibrations, from starts that learned potentials proposed, and r²SCAN+rVV10, optB88-vdW and RPBE are single points on those structures. optB88-vdW is close kin to rev-vdW-DF2, so their agreement shows little, and RPBE has no dispersion, so it binds large fragments too weakly. A star marks what is adsorbed. Each fragment is alone in its cell on a clean face, where a film that grows is crowded and rough. Energies are electronic, with no zero-point energy unless they say so. Against 9 binding energies of H, O and small molecules on Ru, Rh and Ir, derived from measurements, the mean absolute error was 0.33 eV (29% of the mean size) in rev-vdW-DF2, 0.49 (43%) in r²SCAN+rVV10, 0.33 (29%) in optB88-vdW and 0.29 (25%) in RPBE. In rev-vdW-DF2, all of them were too strong. RPBE's error is mostly that of NH₃ and two alkanes, which it binds too weakly or not at all. In rev-vdW-DF2, 7 differences between them of over 0.2 eV (0.61 on average) were 25% off, and 100% had the right sign. So rev-vdW-DF2 missed our pass mark (0.2 eV and 25%, with differences under 50% off and 85% right in sign). Trends between faces are barely tested. No measured case had a halogen, a precursor or a large ligand, or was on Mo or a compound. In all 26 whole reactions that were checked against tabulated enthalpies (of metal halides, carbonyls and RuO₄), all four methods put the way from the gaseous precursor to the film too far uphill, by a mean 1.6 to 1.9 eV a molecule (47% to 57% of the mean size). Their spread doesn't show this error, and how it's shared among the steps is unknown."], "members": [{"member": "CoAl(110)", "note": "Al(CH3CH(CH2)CH3)(EtCp)* had the program's warning on its electronic state: unconfirmed nonmagnetic state. Al(CH3CH(CH2)CH3)(EtCp)* has a ring that lies on the slab, and holds its Al by only one carbon, so it's well on the way to splitting.", "rev-vdW-DF2": 0.06, "r²SCAN+rVV10": 0.15, "optB88-vdW": 0.0, "RPBE": -0.23}, {"member": "IrAl(110)", "note": "Al(CH3CH(CH2)CH3)(EtCp)* has a ring that lies on the slab, and holds its Al by only one carbon, so it's well on the way to splitting.", "rev-vdW-DF2": -0.01, "r²SCAN+rVV10": 0.12, "optB88-vdW": -0.09, "RPBE": -0.38}, {"member": "NiAl(100)", "note": "Al(CH3CH(CH2)CH3)(EtCp)* has a ring that lies on the slab, and holds its Al by only one carbon, so it's well on the way to splitting.", "rev-vdW-DF2": -1.13, "r²SCAN+rVV10": -1.28, "optB88-vdW": -1.1, "RPBE": -1.5}, {"member": "NiAl(110)", "rev-vdW-DF2": -0.02, "r²SCAN+rVV10": -0.24, "optB88-vdW": 0.18, "RPBE": 0.05}, {"member": "Ni₂Al₃(10-11)", "note": "Al(CH3CH(CH2)CH3)(EtCp)* has a ring that lies on the slab, and holds its Al by only one carbon, so it's well on the way to splitting.", "rev-vdW-DF2": -0.89, "r²SCAN+rVV10": -0.96, "optB88-vdW": -0.9, "RPBE": -1.03}, {"member": "RuAl(100)", "rev-vdW-DF2": 0.4, "r²SCAN+rVV10": 0.6, "optB88-vdW": 0.41, "RPBE": 0.03}, {"member": "RuAl(110)", "note": "Al(CH3CH(CH2)CH3)(EtCp)* has a ring that lies on the slab, and holds its Al by only one carbon, so it's well on the way to splitting.", "rev-vdW-DF2": -0.38, "r²SCAN+rVV10": -0.55, "optB88-vdW": -0.33, "RPBE": -0.62}], "agreement": {"margin": 0.05, "all methods but RPBE": {"on_each_member's_sign": {"agree": 4, "disagree": 2, "too_close_to_tell": 1}, "on_each_pair's_order": {"agree": 18, "disagree": 2, "too_close_to_tell": 1}}, "all methods": {"on_each_member's_sign": {"agree": 3, "disagree": 3, "too_close_to_tell": 1}, "on_each_pair's_order": {"agree": 17, "disagree": 2, "too_close_to_tell": 2}}, "r²SCAN+rVV10 against rev-vdW-DF2": {"on_each_member's_sign": {"agree": 5, "disagree": 0, "too_close_to_tell": 2}, "on_each_pair's_order": {"agree": 19, "disagree": 0, "too_close_to_tell": 2}, "mean_difference": -0.0271, "mean_absolute_difference_as_percent_of_the_mean_size": 35.6, "mean_absolute_difference_in_changes_between_members_as_percent_of_their_mean_size": 30.6}, "optB88-vdW against rev-vdW-DF2": {"on_each_member's_sign": {"agree": 4, "disagree": 0, "too_close_to_tell": 3}, "on_each_pair's_order": {"agree": 19, "disagree": 1, "too_close_to_tell": 1}, "mean_difference": 0.02, "mean_absolute_difference_as_percent_of_the_mean_size": 15.2, "mean_absolute_difference_in_changes_between_members_as_percent_of_their_mean_size": 16.0}, "RPBE against rev-vdW-DF2": {"on_each_member's_sign": {"agree": 3, "disagree": 1, "too_close_to_tell": 3}, "on_each_pair's_order": {"agree": 18, "disagree": 1, "too_close_to_tell": 2}, "mean_difference": -0.244, "mean_absolute_difference_as_percent_of_the_mean_size": 64.0, "mean_absolute_difference_in_changes_between_members_as_percent_of_their_mean_size": 27.8}}}, {"quantity": "the barrier, as the rise from the reactants to the highest of them, the top and the products, in eV", "methods_and_checks": ["Plane-wave PAW DFT. rev-vdW-DF2 made the structures and vibrations, from starts that learned potentials proposed, and r²SCAN+rVV10, optB88-vdW and RPBE are single points on those structures. optB88-vdW is close kin to rev-vdW-DF2, so their agreement shows little, and RPBE has no dispersion, so it binds large fragments too weakly. A star marks what is adsorbed. Each fragment is alone in its cell on a clean face, where a film that grows is crowded and rough. Energies are electronic, with no zero-point energy unless they say so. Against 15 barriers of small molecules on Ru, Rh, Ir and NiAl, derived from measurements (three are those of functionals that match molecular beams, one of them RPBE), the mean absolute error was 0.41 eV (46% of the mean size) in rev-vdW-DF2, 0.50 (55%) in r²SCAN+rVV10, 0.35 (39%) in optB88-vdW and 0.16 (18%) in RPBE. On average rev-vdW-DF2 put the 7 from the gas 0.56 eV (77%) too low, the 5 splittings on the surface 0.29 eV (31%) too low and the 3 recombinations 0.28 eV (22%) too high. In rev-vdW-DF2, 29 differences between them of over 0.2 eV (0.87 on average) were 58% off, and 86% had the right sign. So rev-vdW-DF2 missed our pass mark (0.2 eV and 25%, with differences under 50% off and 85% right in sign). RPBE met it. Trends between faces are barely tested. No measured case had a halogen, a precursor or a large ligand, or was on Mo or a silicide. In all 26 whole reactions that were checked against tabulated enthalpies (of metal halides, carbonyls and RuO₄), all four methods put the way from the gaseous precursor to the film too far uphill, by a mean 1.6 to 1.9 eV a molecule (47% to 57% of the mean size). Their spread doesn't show this error, and how it's shared among the steps is unknown."], "members": [{"member": "CoAl(110)", "note": "Al(CH3CH(CH2)CH3)(EtCp)* had the program's warning on its electronic state: unconfirmed nonmagnetic state. Al(CH3CH(CH2)CH3)(EtCp)* has a ring that lies on the slab, and holds its Al by only one carbon, so it's well on the way to splitting. The top has a moment, but r²SCAN+rVV10 would make the whole slab a magnet. So that method ran without spin, and its energy includes rev-vdW-DF2's change with spin, of -0.02 eV.", "rev-vdW-DF2": 0.46, "r²SCAN+rVV10": 0.51, "optB88-vdW": 0.44, "RPBE": 0.15}, {"member": "IrAl(110)", "note": "Al(CH3CH(CH2)CH3)(EtCp)* has a ring that lies on the slab, and holds its Al by only one carbon, so it's well on the way to splitting.", "rev-vdW-DF2": 0.27, "r²SCAN+rVV10": 0.35, "optB88-vdW": 0.2, "RPBE": 0.12}, {"member": "NiAl(100)", "note": "On the lowest proposed path DFT found no saddle, and its start relaxed straight to the products. Al(CH3CH(CH2)CH3)(EtCp)* has a ring that lies on the slab, and holds its Al by only one carbon, so it's well on the way to splitting.", "r²SCAN+rVV10": 0.0, "optB88-vdW": 0.21, "RPBE": 0.04}, {"member": "NiAl(110)", "rev-vdW-DF2": 0.39, "r²SCAN+rVV10": 0.25, "optB88-vdW": 0.53, "RPBE": 0.66}, {"member": "Ni₂Al₃(10-11)", "note": "On the lowest proposed path DFT found no saddle, and its start relaxed straight to the products. Al(CH3CH(CH2)CH3)(EtCp)* has a ring that lies on the slab, and holds its Al by only one carbon, so it's well on the way to splitting.", "rev-vdW-DF2": 0.16, "r²SCAN+rVV10": 0.13, "optB88-vdW": 0.18, "RPBE": 0.03}, {"member": "RuAl(100)", "r²SCAN+rVV10": 1.37, "optB88-vdW": 0.83, "RPBE": 0.73}, {"member": "RuAl(110)", "note": "Al(CH3CH(CH2)CH3)(EtCp)* has a ring that lies on the slab, and holds its Al by only one carbon, so it's well on the way to splitting.", "r²SCAN+rVV10": 0.15, "RPBE": 0.02}]}]}